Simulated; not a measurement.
{"formula": "LaCuHf2N4", "space_group": "Cmcm", "property": "elastic stiffness", "method": {"name": "r²SCAN, from the stresses under strains of about 1% with the atoms relaxed, at 0 K", "program": "dft", "known_error": "In our tests of r²SCAN on semiconductors and insulators without moments, the bulk modulus was typically 6% from the measured one (167 crystals), and the shear modulus 4%, mostly too high (57). The strained cells have tetrahedra with Blöchl's correction."}, "notes": ["The constants are the independent ones, in Voigt's notation, with x along a and y in the plane of a and b.", "The first three moduli are a polycrystal's, as Hill's means of Reuss's and Voigt's bounds, and they give the sound speeds and the Debye temperature. The hydrostatic bulk modulus is a single crystal's, in the limit of zero pressure. The minimum conductivity is Cahill's estimate of what vibrations alone would carry in the same solid fully disordered, at high temperature, and isn't the crystal's.", "An elastically stable crystal can still have unstable vibrations.", "The values leave out spin–orbit coupling."], "caution": "The crystal's structure or ground state is in some doubt; see the notes after the results.", "values": {"bulk_modulus_GPa": 204, "shear_modulus_GPa": 120, "young_modulus_GPa": 302, "poisson_ratio": 0.25, "elastically_stable": true, "elastic_constants_GPa": {"C11": 435, "C12": 106, "C13": 94.0, "C22": 414, "C23": 117, "C33": 362, "C44": 124, "C55": 94.7, "C66": 97.2}, "density_g_per_cm3": 10.1, "hydrostatic_bulk_modulus_GPa": 204, "bulk_modulus_bounds_GPa": [204, 205], "shear_modulus_bounds_GPa": [118, 123], "universal_anisotropy_index": 0.22, "bulk_over_shear_modulus": 1.7, "young_moduli_along_x_y_z_GPa": [395, 363, 319], "linear_compressibilities_along_x_y_z_per_TPa": [1.53, 1.49, 1.89], "longitudinal_sound_speed_km_per_s": 6.01, "transverse_sound_speed_km_per_s": 3.45, "mean_sound_speed_km_per_s": 3.84, "debye_temperature_K": 490, "minimum_lattice_thermal_conductivity_W_per_m_K": 1.3}, "structure": {"cell": {"a": 3.302, "b": 10.955, "c": 11.208}, "sites": [["La", "4c", 0, 0.1028, 0.25], ["Cu", "4c", 0, 0.8375, 0.25], ["Hf", "8f", 0, 0.3657, 0.0556], ["N", "4a", 0, 0, 0], ["N", "4c", 0, 0.4417, 0.25], ["N", "8f", 0, 0.2634, 0.6051]], "relaxed_in": "r²SCAN", "starting_structure": "a calculated one from the Alexandria database"}, "ground_state": {"method": "r²SCAN", "program": "dft", "energy_above_hull_meV_per_atom": 38, "magnetic_order": "none"}, "notes_on_the_results": {"notes": ["The remaining notes are on the crystal's structure and ground state.", "In r²SCAN, a gap as narrow as this crystal's is often half the real one, or less."]}, "run_times": {"this_property": ["r²SCAN relaxation in a fixed cell for the elastic constants, 6 runs (16 atoms, 2,400 k-points): from 1.8 min to 3.4 min (both of those: 7 steps) on 16 vCPUs, summing to 15 min."]}}